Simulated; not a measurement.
{"formula": "EuRu2GeAs", "space_group": "I4mm", "property": "Bader charges", "method": {"name": "r²SCAN, with Bader's analysis of the density", "program": "our DFT code", "known_error": "In our tests on over 100 crystals, our DFT code's and VASP's mean charges of an element differed by 0.01 e in the median, and by about 0.3 e at most, in perchlorates, where our DFT code's match a calculation with all the electrons."}, "notes": ["A Bader charge is not an oxidation state: in a salt it's usually smaller, and in an alloy it also counts how the atoms share the space.", "Our own script averages the atoms' charges, and gives any maximum of the density on a bond between two like atoms of a non-metal or metalloid to those atoms.", "Electrons between the atoms, as in an electride, count as an atom's unless the density has a maximum there.", "The remaining notes are on the crystal's structure and ground state.", "r²SCAN puts Eu's filled 4f levels too high, which narrows the gap of a compound of divalent Eu or closes it, and its volume can be 5% too small. It also binds trivalent Eu too weakly, by about 0.6 eV for each Eu atom beyond its usual error, in our test against measurement.", "r²SCAN can choose the wrong magnetic order in a metal."], "caution": "The crystal's structure or ground state is in some doubt; see the notes after the results.", "structure": {"cell": {"a": 4.231, "c": 10.294}, "sites": [["Eu", "2a", 0, 0, 0], ["Ru", "4b", 0, 0.5, 0.2479], ["Ge", "2a", 0, 0, 0.364], ["As", "2a", 0, 0, 0.6343]], "relaxed_in": "r²SCAN", "starting_structure": "a calculated one from the Open Quantum Materials Database"}, "values": {"mean_charges_e": {"Eu": 1.41, "Ru": -0.43, "Ge": -0.1, "As": -0.46}, "mean_basin_volumes_Å3": {"Eu": 18.9, "Ru": 18.5, "Ge": 17.3, "As": 19.0}}, "ground_state": {"method": "r²SCAN", "program": "our DFT code", "energy_above_hull_meV_per_atom": 0, "magnetic_order": "ferromagnetic", "kind_of_order_is_decided_in_this_method": false}, "notes_on_the_results": {"notes": ["The remaining notes are on the crystal's structure and ground state.", "The magnetic order is undecided, since the lowest states are too close to rank with confidence."]}, "run_times": {"this_property": ["Our DFT code, r²SCAN single point with Bader charges (5 atoms, 12×12×12 k-mesh, spin-polarised): 68 s on 4 vCPUs (AMD EPYC)."]}}